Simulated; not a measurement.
{"series": "Guests put into the same voids of amorphous ZrB₂, in which only the guest changes", "guest": "Ag", "host": "amorphous ZrB₂", "what": "One extra Ag atom, put in turn into each cell's roomiest void and the roomiest that lies 4.5 Å or more from that, and the lowest way that was found out of the place in which it comes to rest. That can be the site of a host atom, which it has pushed away. These are single hops, often uphill or with neighbours moving too, and not a path across the film.", "method": "Plane-wave PAW DFT in our DFT code, in neutral cells at the host's own lattice, with a Gaussian smearing of 0.1 eV and no vibrational terms. r²SCAN relaxed the atoms to about 0.025 eV/Å, and ran climbing-image elastic bands to 0.06, at the one k-point (¼, ¼, ¼) and without the program's default test that a top has only one unstable direction. Its energies are single points with a search for lower electronic states, on a shifted 2×2×2 mesh, with a smooth cutoff centred on 510 eV, and are extrapolated to no smearing. PBEsol and RPBE have the same structures, scaled to the host's volume in that functional, with no relaxation or search of their own, so a very low barrier can come out negative. They start from r²SCAN's state, or for a foreign guest from V to Ni afresh, with a moment on it.", "search": "The learned potential PET-MAD-S 1.6 let the guest fall, up to six times, to any lower state that it found within 2 Å or behind a barrier under 0.3 eV. It then pulled it in up to 16 directions until it rested in a well 2 Å or more away, and relaxed up to six of those paths. r²SCAN ran up to four of the lowest. From r²SCAN's start, another learned potential then made bands to up to 32 points around the guest, and r²SCAN ran up to three of the lowest. Where r²SCAN met a lower start, both searches proposed again from there, for up to six rounds in all. r²SCAN's lowest band from the last start that moves the guest 1.8 Å or more is given, with any that ends in a well preferred. In 2 of the voids a like guest's result pointed to a much lower path or site, so its path, or its whole structure with this guest in its place, was tried too, with more rounds from any lower start. ", "definitions": "The solution energy is the cell's with the guest, less the host's and that of an atom of the guest's element. Where the host relaxed to a lower state once the guest was taken out, that state is the reference (host_settled_by_eV). The barrier is the path's top over its start, and the top over the element is the sum of those two. Any settling of the glass along the path counts in its top and end. An element's reference is its crystal, relaxed in each functional: face-centred cubic Ag. A rate is (kT/h) exp(−barrier/kT), with that prefactor assumed, for a guest that is already at the start. It ignores the hop back, and so is no rate of diffusion. Neighbours lie within 0.45 Å of the sum of the two covalent radii. Charges and volumes are Bader's, and are null where the program warned of unstable basins at or beside the guest, and for Be, whose charges proved erratic. Moments are Hirshfeld's, and in a host that is otherwise no magnet a small one on the cell alone may be an artefact. atoms_near lists those within 3.6 Å of the guest, by their x, y and z from it in Å. band is at the one k-point, and gives each image's distance of the guest from its start in Å, and its energy in eV. Of the other bands, an unfinished one was usually stopped as too high, so its top is no saddle, and one to no well ends under 0.05 eV below its top. band's_warnings are the program's own codes. estimated_change_at_a_relaxed_volume_eV comes from the pressures and the bulk modulus, and isn't included in any value.", "lab_check": "This missed its check. It rests on three loose measurements of Cu's activation energy, with a mark of 25% on average. The last probably includes the energy of solution, and our mean top over the element is 58% under it. We found no value that we could use for amorphous Ta–N, Ta–Si–N, Ti–Si–N, W–N or a carbide. In 32 scored cases in metallic glasses the same barrier was on average 53% off, and too low in all. So these single hops' barriers and rates shouldn't be taken for those of long-range diffusion. No solution energy was checked.", "known_errors": "Sites differ, so in nitrides and carbides a case's mean solution energy has a standard error of about 0.24 eV (34% of its typical size), and its mean barrier one of 0.23 eV (18%). In other hosts those are 0.16 eV (26%) and 0.18 eV (16%). A missed path leaves a barrier too high, and a missed site leaves a solution energy too high and usually its barrier too low. A settling of the glass that no run exposed counts as binding, and leaves a solution energy too low. The later rounds of the search lowered the first round's top by over 0.1 eV in 161 of 791 voids. In 5% of hops the motion across the top is chiefly the host's, so the barrier of the guest's own step may differ. In 15 cases, a search twice as hard from another seed moved 90 solution energies by a mean of 0.24 eV (31% of their mean size): 22 down and 14 up by over 0.1 eV, and at worst by 2.0. It moved 88 barriers by a mean of 0.29 eV (22% of their mean size): 22 down and 24 up by over 0.1 eV, and at worst by 2.5. It moved those 15 cases' mean barriers by a mean of 0.16 eV (12% of their mean size). Going from the one k-point to the mesh moved 1309 barriers of voids and vacancies by a mean of 0.05 eV (5% of their mean size), and a 3×3×3 mesh then moved 16 voids' barriers by a mean of 0.02 eV (1% of their mean size). VASP's r²SCAN, on the same structures, differed from 23 barriers by a mean of 0.005 eV (0.5% of their mean size). The test of a top's order left 13 voids' barriers unchanged, 12 of them in metallic glasses. Three more, in trial cells of nitrides, gave no comparison, as the repeat found a lower start. No larger cell was tried.", "the_host": {"cells": "3 periodic cells with no surface, chosen from four or five for a low energy and no strong Bragg peak, though so small a cell can be partly ordered or demixed. Learned potentials quenched them from the melt (NEP89, under 1 GPa, at about 9 and 40 K/ps). The learned PET-MAD-S 1.6 annealed each briefly and kept whichever of 600 or more local disturbances, swaps of unlike atoms among them, lowered it, and r²SCAN relaxed it to about zero stress. Such a glass can still settle further, and a deposited film can be more porous, less pure or crystalline.", "atoms_in_a_cell": {"B": 80, "Zr": 40}, "in_r²SCAN_without_spin": {"density_g_cm3": 5.58, "one_cell's_rough_bulk_modulus_GPa": 190, "states_at_the_Fermi_level_per_eV_and_atom": 0.25, "mean_Bader_charges_e": {"B": -0.79, "Zr": 1.57}}}, "over_the_voids": {"solution_energy_eV": {"count": 6, "mean": {"r²SCAN": 1.27, "PBEsol": 1.03, "RPBE": 1.27}, "r²SCAN's_range": [0.57, 1.77], "r²SCAN's_standard_error": 0.16, "methods'_agreement_beyond_0.05_eV": {"on_each_member's_sign": {"agree": 6, "disagree": 0}, "on_each_pair's_order": {"agree": 11, "disagree": 3, "too_close_to_tell": 1}}}, "barrier_eV": {"count": 6, "mean": {"r²SCAN": 2.43, "PBEsol": 2.43, "RPBE": 2.31}, "r²SCAN's_range": [1.49, 4.51], "r²SCAN's_standard_error": 0.45, "methods'_agreement_beyond_0.05_eV": {"on_each_member's_sign": {"agree": 6, "disagree": 0}, "on_each_pair's_order": {"agree": 14, "disagree": 1}}}, "top_over_the_element_eV": {"count": 6, "mean": {"r²SCAN": 3.7, "PBEsol": 3.46, "RPBE": 3.57}, "r²SCAN's_range": [5.8], "r²SCAN's_standard_error": 0.45, "methods'_agreement_beyond_0.05_eV": {"on_each_member's_sign": {"agree": 6, "disagree": 0}, "on_each_pair's_order": {"agree": 14, "disagree": 0, "too_close_to_tell": 1}}}}, "voids": [{"cell": 1, "took_the_site_of_a_host_atom": "B", "solution_energy_eV": {"r²SCAN": 1.29, "PBEsol": 1.06, "RPBE": 1.26}, "barrier_eV": {"r²SCAN": 4.51, "PBEsol": 4.68, "RPBE": 4.36}, "top_over_the_element_eV": {"r²SCAN": 5.8, "PBEsol": 5.74, "RPBE": 5.62}, "end_over_start_eV": {"r²SCAN": 3.93, "PBEsol": 4.08, "RPBE": 3.84}, "log10_of_the_hop's_rate_per_s": {"100 °C": {"r²SCAN": -48.0, "PBEsol": -50.4, "RPBE": -46.0, "spread": 4.4}, "400 °C": {"r²SCAN": -20.6, "PBEsol": -21.9, "RPBE": -19.5, "spread": 2.4}}, "in_r²SCAN": {"start's_distance_from_the_void_Å": 1.3, "at_the_start": {"neighbours": {"B": {"count": 4, "shortest_Å": 2.36, "mean_Å": 2.5}, "Zr": {"count": 8, "shortest_Å": 2.84, "mean_Å": 3.01}}, "charge_e": -0.6, "volume_Å³": 18.6, "moment_μB": 0.0, "atoms_near": "B -2.12 0.15 -1.02; B 1.60 -1.45 -0.95; B 1.41 -0.27 -2.11; B 0.91 2.52 -0.50; Zr 1.54 -1.93 1.40; Zr -1.62 2.35 0.15; Zr -0.24 1.27 -2.57; Zr -0.75 -1.90 -2.11; Zr -2.44 -0.61 1.62; Zr 1.20 1.66 2.18; Zr 2.86 0.85 -0.33; B 0.20 -0.52 2.98; B -0.62 -2.02 2.41; B -3.09 -1.26 -1.11; Zr -1.90 -3.01 0.24; B -2.62 1.56 -1.86"}, "host_atoms_displaced_over_1_Å_at_the_start": {"B": 2}, "rise_in_the_cell's_pressure_on_insertion_GPa": 2.3, "estimated_change_at_a_relaxed_volume_eV": {"solution_energy": -0.13, "barrier": -0.25}, "at_the_top": {"neighbours": {"B": {"count": 2, "shortest_Å": 2.34, "mean_Å": 2.41}, "Zr": {"count": 5, "shortest_Å": 2.6, "mean_Å": 2.86}}, "charge_e": -0.55, "volume_Å³": 19.4, "moment_μB": 0.0, "atoms_near": "B 0.73 -1.52 -1.62; B -0.34 2.24 1.04; Zr 2.55 -0.49 0.14; Zr -1.01 -0.15 -2.45; Zr -2.44 1.00 0.46; Zr 0.47 0.18 2.69; B 1.36 1.55 -1.86; B -2.77 -1.18 -0.75; B 0.92 -2.89 -0.76; B 2.13 1.51 1.76; B -1.27 1.94 2.58"}, "moving_most_across_the_top": "the guest", "at_the_end": {"neighbours": {"B": {"count": 3, "shortest_Å": 2.17, "mean_Å": 2.34}, "Zr": {"count": 7, "shortest_Å": 2.59, "mean_Å": 2.95}}, "charge_e": -0.68, "volume_Å³": 18.8, "moment_μB": 0.0}, "jump_Å": 2.36, "neighbours_left_behind": 7, "other_atoms_that_moved_over_1_Å": ["B 2.7"], "band": [[0.0, 0.0], [0.0, 1.59], [0.1, 3.4], [0.1, 2.26], [0.5, 2.88], [1.5, 4.59], [2.4, 3.99]], "other_bands'_tops_eV": ["4.86", "3.99 (to no well)", "4.54 (to no well)", "5.79 (unfinished)", "6.74 (unfinished)"], "moved_with_spin": false, "rise_in_the_cell's_pressure_from_start_to_top_GPa": 1.75}}, {"cell": 1, "solution_energy_eV": {"r²SCAN": 1.21, "PBEsol": 1.19, "RPBE": 1.17}, "barrier_eV": {"r²SCAN": 1.97, "PBEsol": 1.7, "RPBE": 1.86}, "top_over_the_element_eV": {"r²SCAN": 3.17, "PBEsol": 2.89, "RPBE": 3.03}, "end_over_start_eV": {"r²SCAN": 1.61, "PBEsol": 1.8, "RPBE": 1.62}, "log10_of_the_hop's_rate_per_s": {"100 °C": {"r²SCAN": -13.7, "PBEsol": -10.1, "RPBE": -12.2, "spread": 3.6}, "400 °C": {"r²SCAN": -1.6, "PBEsol": 0.4, "RPBE": -0.7, "spread": 2.0}}, "in_r²SCAN": {"start's_distance_from_the_void_Å": 1.1, "at_the_start": {"neighbours": {"B": {"count": 5, "shortest_Å": 2.25, "mean_Å": 2.47}, "Zr": {"count": 6, "shortest_Å": 2.87, "mean_Å": 3.03}}, "charge_e": -0.39, "volume_Å³": 19.1, "moment_μB": 0.0, "atoms_near": "B -1.55 0.68 -1.48; B 1.80 1.26 0.68; B 2.08 -0.19 1.38; B -0.76 -2.39 0.62; B -1.49 0.91 2.08; Zr 0.00 -1.09 2.66; Zr 1.16 2.01 -1.77; Zr -2.68 -0.89 0.81; Zr -1.18 -1.67 -2.16; Zr 1.80 -2.36 0.22; B 1.72 1.30 2.43; B -0.92 0.97 -3.08; Zr 0.32 3.19 1.37; B -3.14 -0.14 -1.58"}, "host_atoms_displaced_over_1_Å_at_the_start": {"B": 3}, "rise_in_the_cell's_pressure_on_insertion_GPa": 3.28, "estimated_change_at_a_relaxed_volume_eV": {"solution_energy": -0.25, "barrier": 0.03}, "at_the_top": {"neighbours": {"B": {"count": 6, "shortest_Å": 2.16, "mean_Å": 2.33}, "Zr": {"count": 6, "shortest_Å": 2.84, "mean_Å": 3.09}}, "charge_e": -0.23, "volume_Å³": 17.0, "moment_μB": 0.0}, "moving_most_across_the_top": "B, 2.4 Å from the guest", "at_the_end": {"neighbours": {"B": {"count": 5, "shortest_Å": 2.27, "mean_Å": 2.38}, "Zr": {"count": 6, "shortest_Å": 2.69, "mean_Å": 3.03}}, "charge_e": -0.52, "volume_Å³": 18.7, "moment_μB": 0.0}, "jump_Å": 2.53, "neighbours_left_behind": 6, "other_atoms_that_moved_over_1_Å": ["B 2.8", "B 1.6", "B 1.5", "Zr 1.3", "B 1.2"], "band": [[0.0, 0.0], [0.3, 0.5], [0.8, 1.68], [1.2, 2.0], [1.5, 2.05], [1.6, 1.83], [1.6, 1.61], [1.7, 1.62], [2.0, 1.67], [2.5, 1.58], [2.5, 1.6]], "band's_warnings": ["neb_end_point"], "other_bands'_tops_eV": ["3.20"], "moved_with_spin": false, "rise_in_the_cell's_pressure_from_start_to_top_GPa": -0.24}}, {"cell": 2, "solution_energy_eV": {"r²SCAN": 0.57, "PBEsol": 0.36, "RPBE": 0.61}, "barrier_eV": {"r²SCAN": 2.64, "PBEsol": 2.77, "RPBE": 2.57}, "top_over_the_element_eV": {"r²SCAN": 3.22, "PBEsol": 3.14, "RPBE": 3.17}, "end_over_start_eV": {"r²SCAN": 1.67, "PBEsol": 1.75, "RPBE": 1.69}, "log10_of_the_hop's_rate_per_s": {"100 °C": {"r²SCAN": -22.8, "PBEsol": -24.6, "RPBE": -21.8, "spread": 2.8}, "400 °C": {"r²SCAN": -6.6, "PBEsol": -7.6, "RPBE": -6.1, "spread": 1.5}}, "in_r²SCAN": {"start's_distance_from_the_void_Å": 0.2, "at_the_start": {"neighbours": {"B": {"count": 4, "shortest_Å": 2.35, "mean_Å": 2.48}, "Zr": {"count": 6, "shortest_Å": 2.75, "mean_Å": 2.84}}, "charge_e": -0.7, "volume_Å³": 18.6, "moment_μB": 0.0}, "host_atoms_displaced_over_1_Å_at_the_start": {}, "rise_in_the_cell's_pressure_on_insertion_GPa": 1.93, "estimated_change_at_a_relaxed_volume_eV": {"solution_energy": -0.09, "barrier": -0.11}, "at_the_top": {"neighbours": {"B": {"count": 2, "shortest_Å": 2.08, "mean_Å": 2.2}, "Zr": {"count": 6, "shortest_Å": 2.44, "mean_Å": 3.04}}, "charge_e": -0.66, "volume_Å³": 20.0, "moment_μB": 0.0, "atoms_near": "B -1.15 0.49 1.66; B 1.19 -0.59 1.89; Zr 1.95 -0.47 -1.39; Zr -1.97 -0.02 -1.63; B -1.58 1.99 1.05; B 0.57 1.63 -2.26; Zr 0.77 2.11 1.77; B -0.11 -0.17 2.85; B -2.75 0.73 1.16; B 2.20 -1.77 1.38; Zr -1.91 -1.78 1.88; B -2.77 1.81 -0.41; Zr 3.33 0.45 1.26"}, "moving_most_across_the_top": "the guest", "at_the_end": {"neighbours": {"B": {"count": 4, "shortest_Å": 2.19, "mean_Å": 2.34}, "Zr": {"count": 6, "shortest_Å": 2.51, "mean_Å": 2.88}}, "charge_e": -0.79, "volume_Å³": 18.4, "moment_μB": 0.0}, "jump_Å": 2.87, "neighbours_left_behind": 6, "other_atoms_that_moved_over_1_Å": [], "band": [[0.0, 0.0], [0.3, 0.18], [0.8, 0.8], [1.3, 1.91], [1.8, 2.53], [2.2, 2.18], [2.6, 1.69], [2.9, 1.53]], "other_bands'_tops_eV": ["2.53", "2.93 (unfinished)", "3.58 (unfinished)", "3.61 (unfinished)"], "moved_with_spin": false, "rise_in_the_cell's_pressure_from_start_to_top_GPa": 1.02}}, {"cell": 2, "took_the_site_of_a_host_atom": "B", "solution_energy_eV": {"r²SCAN": 1.77, "PBEsol": 1.6, "RPBE": 1.8}, "barrier_eV": {"r²SCAN": 2.33, "PBEsol": 2.31, "RPBE": 2.22}, "top_over_the_element_eV": {"r²SCAN": 4.1, "PBEsol": 3.91, "RPBE": 4.02}, "end_over_start_eV": {"r²SCAN": 1.5, "PBEsol": 1.44, "RPBE": 1.4}, "log10_of_the_hop's_rate_per_s": {"100 °C": {"r²SCAN": -18.6, "PBEsol": -18.3, "RPBE": -17.1, "spread": 1.5}, "400 °C": {"r²SCAN": -4.3, "PBEsol": -4.2, "RPBE": -3.5, "spread": 0.8}}, "in_r²SCAN": {"start's_distance_from_the_void_Å": 1.1, "at_the_start": {"neighbours": {"B": {"count": 3, "shortest_Å": 2.12, "mean_Å": 2.25}, "Zr": {"count": 7, "shortest_Å": 2.54, "mean_Å": 3.0}}, "charge_e": -0.62, "volume_Å³": 17.6, "moment_μB": 0.0}, "host_atoms_displaced_over_1_Å_at_the_start": {"B": 2}, "rise_in_the_cell's_pressure_on_insertion_GPa": 2.34, "estimated_change_at_a_relaxed_volume_eV": {"solution_energy": -0.13, "barrier": -0.06}, "at_the_top": {"neighbours": {"B": {"count": 5, "shortest_Å": 2.01, "mean_Å": 2.35}, "Zr": {"count": 8, "shortest_Å": 2.54, "mean_Å": 3.19}}, "charge_e": -0.51, "volume_Å³": 17.6, "moment_μB": 0.0}, "moving_most_across_the_top": "the guest", "at_the_end": {"neighbours": {"B": {"count": 4, "shortest_Å": 2.07, "mean_Å": 2.16}, "Zr": {"count": 6, "shortest_Å": 2.68, "mean_Å": 2.91}}, "charge_e": -0.82, "volume_Å³": 18.1, "moment_μB": 0.0}, "jump_Å": 1.8, "neighbours_left_behind": 4, "other_atoms_that_moved_over_1_Å": ["B 2.4"], "band": [[0.0, 0.0], [0.2, 0.2], [0.3, 1.08], [0.4, 1.6], [0.4, 1.8], [0.5, 1.98], [0.9, 2.22], [1.3, 2.08], [1.6, 1.97], [1.7, 1.63], [1.8, 1.46]], "other_bands'_tops_eV": ["3.06 (unfinished)", "3.90 (unfinished)", "4.11 (unfinished)", "4.31 (unfinished)", "3.42 (unfinished)"], "moved_with_spin": false, "rise_in_the_cell's_pressure_from_start_to_top_GPa": 0.48}}, {"cell": 3, "solution_energy_eV": {"r²SCAN": 1.5, "PBEsol": 1.11, "RPBE": 1.51}, "barrier_eV": {"r²SCAN": 1.49, "PBEsol": 1.59, "RPBE": 1.35}, "top_over_the_element_eV": {"r²SCAN": 2.99, "PBEsol": 2.7, "RPBE": 2.86}, "end_over_start_eV": {"r²SCAN": 0.96, "PBEsol": 1.02, "RPBE": 0.83}, "log10_of_the_hop's_rate_per_s": {"100 °C": {"r²SCAN": -7.3, "PBEsol": -8.6, "RPBE": -5.3, "spread": 3.3}, "400 °C": {"r²SCAN": 2.0, "PBEsol": 1.3, "RPBE": 3.0, "spread": 1.7}}, "host_settled_by_eV": {"r²SCAN": 0.14}, "in_r²SCAN": {"start's_distance_from_the_void_Å": 0.3, "at_the_start": {"neighbours": {"B": {"count": 6, "shortest_Å": 2.25, "mean_Å": 2.4}, "Zr": {"count": 5, "shortest_Å": 2.6, "mean_Å": 2.78}}, "charge_e": -0.47, "volume_Å³": 16.0, "moment_μB": 0.0, "atoms_near": "B -0.36 1.17 1.89; B 1.99 1.07 -0.38; B -0.12 -2.06 1.01; B 0.90 2.00 0.88; B -1.20 -0.24 -2.18; Zr 1.68 -1.50 -1.31; Zr -2.62 0.46 -0.20; B -1.78 -1.57 1.30; Zr -0.18 2.25 -1.71; Zr 1.89 -0.13 2.15; B -0.74 2.59 1.07; Zr -1.60 -2.26 -0.95; B -0.43 -1.61 -2.88; B 3.34 -0.04 0.05; B 0.28 -3.49 0.04; B -2.77 -0.50 2.11"}, "host_atoms_displaced_over_1_Å_at_the_start": {"B": 2}, "rise_in_the_cell's_pressure_on_insertion_GPa": 1.78, "estimated_change_at_a_relaxed_volume_eV": {"solution_energy": -0.14, "barrier": -0.08}, "at_the_top": {"neighbours": {"B": {"count": 4, "shortest_Å": 2.14, "mean_Å": 2.5}, "Zr": {"count": 5, "shortest_Å": 2.64, "mean_Å": 2.97}}, "charge_e": -0.29, "volume_Å³": 18.3, "moment_μB": 0.0}, "moving_most_across_the_top": "the guest", "at_the_end": {"neighbours": {"B": {"count": 4, "shortest_Å": 2.1, "mean_Å": 2.25}, "Zr": {"count": 6, "shortest_Å": 2.73, "mean_Å": 3.09}}, "charge_e": -0.48, "volume_Å³": 18.9, "moment_μB": 0.0}, "jump_Å": 2.15, "neighbours_left_behind": 6, "other_atoms_that_moved_over_1_Å": ["B 2.0", "B 1.5"], "band": [[0.0, 0.0], [0.1, 0.27], [0.1, 0.53], [0.2, 0.78], [0.2, 1.11], [0.2, 1.07], [0.3, 1.13], [0.6, 1.29], [1.2, 1.49], [1.9, 1.02], [2.1, 0.92]], "other_bands'_tops_eV": ["2.35 (unfinished)", "2.42 (unfinished)", "2.75 (unfinished)", "3.69 (unfinished)"], "moved_with_spin": false, "rise_in_the_cell's_pressure_from_start_to_top_GPa": 0.64}}, {"cell": 3, "barrier_eV": {"PBEsol": 1.52, "RPBE": 1.48}, "end_over_start_eV": {"PBEsol": 0.19, "RPBE": 0.43}, "log10_of_the_hop's_rate_per_s": {"100 °C": {"r²SCAN": -9.2, "PBEsol": -7.7, "RPBE": -7.1, "spread": 2.1}, "400 °C": {"r²SCAN": 0.9, "PBEsol": 1.8, "RPBE": 2.1, "spread": 1.2}}, "host_settled_by_eV": {"r²SCAN": 0.2}, "in_r²SCAN": {"start's_distance_from_the_void_Å": 0.6, "at_the_start": {"neighbours": {"B": {"count": 5, "shortest_Å": 2.16, "mean_Å": 2.32}, "Zr": {"count": 6, "shortest_Å": 2.73, "mean_Å": 2.97}}, "charge_e": -0.5, "volume_Å³": 17.6, "moment_μB": 0.0}, "host_atoms_displaced_over_1_Å_at_the_start": {}, "rise_in_the_cell's_pressure_on_insertion_GPa": 1.82, "estimated_change_at_a_relaxed_volume_eV": {"solution_energy": -0.15, "barrier": -0.05}, "at_the_top": {"neighbours": {"B": {"count": 4, "shortest_Å": 2.25, "mean_Å": 2.33}, "Zr": {"count": 6, "shortest_Å": 2.7, "mean_Å": 3.0}}, "charge_e": -0.52, "volume_Å³": 20.0, "moment_μB": 0.0}, "moving_most_across_the_top": "B, 3.2 Å from the guest", "at_the_end": {"neighbours": {"B": {"count": 4, "shortest_Å": 2.23, "mean_Å": 2.42}, "Zr": {"count": 6, "shortest_Å": 2.81, "mean_Å": 3.0}}, "charge_e": -0.6, "volume_Å³": 20.8, "moment_μB": 0.0}, "jump_Å": 2.07, "neighbours_left_behind": 6, "other_atoms_that_moved_over_1_Å": ["B 2.0", "B 1.6", "B 1.2"], "band": [[0.0, 0.0], [0.2, 0.34], [0.4, 0.86], [1.8, 1.02], [1.9, 1.61], [2.1, 1.18], [2.1, 1.22], [1.0, 1.39], [0.2, 0.53], [1.8, 1.46], [2.1, 0.51]], "other_bands'_tops_eV": ["2.34", "2.34", "2.41", "2.42", "2.49 (unfinished)", "3.52 (unfinished)"], "proposed_paths_that_gave_no_band": 1, "moved_with_spin": false, "rise_in_the_cell's_pressure_from_start_to_top_GPa": 0.4}}], "run_times": ["a search for paths on the learned potential PET-MAD-S 1.6 (121 atoms): 5,590 s on 16 vCPUs (AMD EPYC).", "r²SCAN relaxations and elastic bands in our DFT code, for a guest in a void, 18 runs (121 atoms): 14 to 62 s each on one H100.", "searches for saddles and their ends with a learned potential, and not DFT, 8 runs (121 atoms): 19 to 190 s each on one shared H100.", "searches for lower electronic states, and single points in r²SCAN, PBEsol and RPBE, in our DFT code, 10 runs (120 to 121 atoms): 23 to 63 s each on one H100.", "a search for paths on the learned potential PET-MAD-S 1.6, 2 runs (121 atoms): 2,079 to 2,277 s each on 4 vCPUs (AMD EPYC).", "r²SCAN relaxation of an element's crystal in our DFT code (1 atoms): 8 s on 8 vCPUs (AMD EPYC).", "PBEsol relaxation of an element's crystal in our DFT code (1 atoms): 6 s on 8 vCPUs (AMD EPYC).", "RPBE relaxation of an element's crystal in our DFT code (1 atoms): 7 s on 8 vCPUs (AMD EPYC).", "searches for lower electronic states, and single points in r²SCAN, PBEsol and RPBE, in our DFT code (120 atoms): 20 s on one H200."]}